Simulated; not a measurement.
{"formula": "Ag2HgICl3", "space_group": "Cm", "property": "refractive index and optical absorption", "method": {"name": "r²SCAN+rVV10 by independent particles, moved to HSE06's gap, without excitons, local fields, phonons or spin–orbit coupling", "program": "dft", "known_error": "In our tests on 54 crystals with direct gaps over 1.2 eV, it missed the refractive index measured below the gap by 3% on average, while Abbe numbers were about a quarter too high, and absorption near the edge was often only half the measured."}, "notes": ["If p, d or f levels of Hg and I form a band edge, spin–orbit coupling mixes them, which can brighten a weak or forbidden transition, though not one that parity forbids, and can shrink the spread between polarisations.", "The onsets share the error of HSE06's gap. In our tests on 80 compounds of Cu or Ag, HSE06 missed the measured gap by 0.35 eV on average, and was usually too narrow.", "The remaining notes are on the crystal's structure and ground state.", "r²SCAN+rVV10 puts Cu's and Ag's filled d levels too high, so such a compound's gap is typically 1 to 2 eV too narrow, and can close."], "caution": "Some of these results are doubtful; see the notes after them.", "values": {"refractive_index_at_long_wavelengths": 2.18, "electronic_permittivity": 4.74, "refractive_index_at_589_nm": 2.3, "refractive_index_at_589_nm_by_polarisation": {"along b": 2.16, "at 46° from c": 2.21, "at 24° from a": 2.5}, "birefringence_at_long_wavelengths": 0.263, "birefringence_at_589_nm": 0.342, "abbe_number": null, "onset_of_direct_absorption_at_1_per_μm_eV": 2.72, "onset_above_band_gap_eV": 0.57, "onset_of_direct_absorption_at_10_per_μm_eV": 3.3, "direct_absorption_at_589_nm_per_μm": 0, "efficiency_of_an_ideal_solar_cell_0.5_μm_thick_by_direct_absorption_percent": 8.8}, "structure": {"cell": {"a": 13.54, "b": 4.215, "c": 6.785, "beta": 112.15}, "sites": [["Ag", "2a", 0, 0, 0], ["Ag", "2a", 0.2536, 0, 0.2186], ["Hg", "2a", 0.523, 0, 0.5308], ["I", "2a", 0.3707, 0, 0.695], ["Cl", "2a", 0.1386, 0, 0.8088], ["Cl", "2a", 0.6215, 0, 0.2941], ["Cl", "2a", 0.8784, 0, 0.2159]], "relaxed_in": "r²SCAN+rVV10", "starting_structure": "a calculated one from the Open Quantum Materials Database"}, "ground_state": {"method": "r²SCAN+rVV10", "program": "dft", "energy_above_hull_meV_per_atom": 23, "magnetic_order": "none"}, "notes_on_the_results": {"notes": ["Every transition is moved up by 0.85 eV, which makes the least direct gap 2.22 eV, as in HSE06. The band gap in HSE06 is 2.15 eV, and without phonons nothing is absorbed between the two.", "The transition across r²SCAN+rVV10's least direct gap, at Γ, is weak: its Kane energy 2|p|²/m is 0.03 eV, as a mean over polarisations. The first transition at that point whose mean Kane energy is 1 eV or more lies 1.70 eV higher.", "Direct absorption that is under 1 per μm, but can still matter in a thick piece, begins at the least direct gap of 2.22 eV.", "Some polarisation reaches 1 per μm at 2.63 eV, and at 3.06 eV all of them do, a spread of 0.43 eV. The first polarisation lies at 14° from a and the last nearly perpendicular to the ab plane, 85° apart.", "Up to 9 eV, the mean ε₂, smoothed by 0.1 eV, has peaks of 3.1 at 4.5 eV, 3.2 at 5.2 eV, 5.7 at 6.7 eV and 5.6 at 8.8 eV.", "The mean index rises by 0.1194 from 656 to 486 nm, for an Abbe number of 10.9, which doesn't count, since the crystal absorbs at or near those wavelengths.", "Sunlight (AM1.5G) offers 11.5 mA/cm² above the band gap of 2.15 eV, of which a film 500 nm thick on a mirror, with no reflection at its front, absorbs 5.2 by direct transitions. With only the radiative loss of a perfect absorber with that gap, a film's efficiency would be 8.8%.", "Spin–orbit coupling, which is left out, narrows the least direct gap by 0.13 eV, and may move the onsets by as much. The absorption at 589 nm could then be much stronger.", "The remaining notes are on the crystal's structure and ground state.", "The crystal's relaxation began in space group P1 with 7 atoms in the primitive cell, and ended within 0.03 Å of the higher symmetry of space group Cm."]}, "run_times": {"this_property": ["HSE06 single point with band energies (7 atoms, 96 k-points, bands at 2 k-points): 25 s on 16 vCPUs (AMD EPYC).", "r²SCAN+rVV10 single point with independent-particle optics (7 atoms, 96 k-points, 82 bands, k·p interpolation between the k-points): 72 s on 4 vCPUs (Intel Xeon).", "r²SCAN+rVV10 single point with independent-particle optics (7 atoms, 96 k-points, 1 k-point for the optics, 12 empty bands): 46 s on 4 vCPUs (Intel Xeon).", "Together these used 15 vCPU-minutes."]}}